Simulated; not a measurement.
{"formula": "ZnSb", "space_group": "Pbca", "property": "sound speeds, the Debye temperature, and rough estimates of the thermal conductivity", "method": {"name": "Christoffel's equation for sound, starting from the crystal as relaxed in OFR2", "program": "VASP 6.6.1", "run_in": "OFR2", "by_quantity": ["Debye temperature, longitudinal speed of sound, transverse speed of sound: OFR2, from the elastic constants"], "in_general": "The elastic constants, from strained cells in the ground state's own method, give the speeds and the Debye temperature. Cahill's model gives the conductivity of a glass, and Slack's formula a rough one for the crystal, with no scattering calculated and the anharmonicity guessed from Poisson's ratio. In our test on 51 measured crystals, with r²SCAN's elastic constants, Slack's was typically off by a factor of 2.6, either way. The ground state's own program gives the stresses. Our own scripts fit the elastic constants to them, and apply the published formulas."}, "values": {"longitudinal_sound_speed_of_a_polycrystal_in_km/s": 3.98, "shear_sound_speed_of_a_polycrystal_in_km/s": 2.31, "Debye_mean_of_the_sound_speeds_in_km/s": 2.55, "highest_sound_speed_in_any_direction_in_km/s": 4.2, "lowest_sound_speed_in_any_direction_in_km/s": 1.85, "acoustic_impedance_of_a_polycrystal_in_MRayl": 26.1, "Debye_temperature_from_the_elastic_constants_in_K": 264, "least_lattice_thermal_conductivity_at_300_K_by_Cahill's_model_in_W/(m_K)": 0.55, "lattice_thermal_conductivity_at_300_K_by_Slack's_formula_in_W/(m_K)": 3.8}, "structure": {"cell": {"a": 6.156, "b": 7.656, "c": 8.046}, "sites": [["Zn", "8c", 0.0382, 0.1048, 0.1264], ["Sb", "8c", 0.1423, 0.5837, 0.8904]], "relaxed_in": "OFR2", "starting_structure": "a measured one from the Crystallography Open Database"}, "notes_on_the_results": {"notes": ["Sound, from the elastic constants by VASP's OFR2: in a polycrystal 3.98 km/s lengthwise and 2.31 in shear, from a bulk modulus of 57.5 GPa, a shear modulus of 34.9 GPa and a density of 6.56 g/cm³. Its acoustic impedance is 26.1 MRayl.", "The three waves' speeds in km/s are 3.99, 2.68 and 2.38 along a; 4.18, 2.38 and 1.85 along b; 3.91, 2.68 and 1.85 along c. Over all directions they range from 1.85 to 4.20.", "Debye temperature: 264 K, from a mean speed of 2.55 km/s, which is over the single crystal's directions and weights the slowest waves most.", "Cahill's model gives 0.55 W/(m K) at 300 K for the conductivity that its lattice would have as a glass, which is roughly the least that it could have.", "Slack's formula gives 3.8 W/(m K) at 300 K, for 16 atoms in the primitive cell and a Grüneisen parameter of 1.49, which is only guessed from Poisson's ratio, 0.25. No scattering of phonons was calculated."]}, "run_times": {"this_calculation": ["The learned potential PET-OMat, finite-difference Hessian to precondition DFT's relaxation, 6 runs (16 atoms): 9 to 13 s each on 4 vCPUs (Intel Xeon), summing to 67 s.", "VASP, OFR2 relaxation in a fixed cell for the elastic constants, 6 runs (16 atoms, 560 k-points): from 45 min (3 steps) to 89 min (6 steps) on 32 vCPUs, summing to 5.9 h.", "Together these used 188 vCPU-hours."]}}